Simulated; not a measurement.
{"formula": "CaCu4Si3", "space_group": "P4/mmm", "property": "optical response and colour of a metal", "method": {"name": "r²SCAN", "program": "dft", "known_error": "In our tests on 21 metals, its reflectance near 633 nm missed the measured one by 4 percentage points in the median, but by 19 to 28 in copper, TiN and AuAl₂, and in an earlier test by 38 in VN."}, "notes": ["The spectrum is that of independent particles, without local fields or spin–orbit coupling. The free electrons' damping isn't calculated, but taken as 0.1 eV. The transitions between bands are smeared by 0.1 eV, and their lifetimes, which would smooth peaks and dips, are left out.", "A reflectance is a flat surface's at normal incidence, and the colour is that of its mirror reflection in daylight. They and ε are means over polarisations. The film is free-standing and has that mean ε, and the sunlight is AM1.5G. The sphere is far smaller than the wavelength, and a value for a range is a mean over photon energy. The dip is the lowest clear local minimum from 390 to 750 nm, and its place is only rough.", "r²SCAN puts the filled d bands of Cu too high, so any transitions from them begin too low, in a true metal by some tenths of an eV.", "The lowest plasmon is taken as the first energy at which ε₁ rises through zero with an ε₂ under 2, or under 5 if that zero is sharp. The strongest peak of energy loss can lie far higher. Over 8 eV ε₁ often grazes zero, so the plasmon can be many eV wide, and another zero could have counted. Its energy hasn't been tested against measurement."], "structure": {"cell": {"a": 4.014, "c": 7.514}, "sites": [["Ca", "1a", 0, 0, 0], ["Cu", "4i", 0, 0.5, 0.3257], ["Si", "1b", 0, 0, 0.5], ["Si", "2h", 0.5, 0.5, 0.156]], "relaxed_in": "r²SCAN", "starting_structure": "a calculated one from the Alexandria database"}, "values": {"unscreened_plasma_energy_of_free_electrons_eV": 6.12, "least_unscreened_plasma_energy_over_polarisations_eV": 5.57, "polarisation_of_plasmon_and_onset": "across c", "lowest_plasmon_eV": 16.01, "interband_onset_eV": null, "reflectance_percent": {"450 nm": 20, "550 nm": 55, "633 nm": 69, "650 nm": 71}, "permittivity_at_633_nm": {"ε1": -8.5, "ε2": 6.7}, "dip_in_reflectance": {"wavelength_nm": 450, "reflectance_percent": 20}, "interband_ε2": {"0.5 eV": 52, "0.75 eV": 41, "1 eV": 24, "1.25 eV": 15, "1.5 eV": 12, "2 eV": 6.1, "3 eV": 5.7, "5 eV": 7.6}, "plasmonic_quality_−ε1/ε2_at_633_nm": 1.3, "colour_CIELAB": {"L*": 78, "a*": 3, "b*": 38, "C*": 38}, "sunlight_absorbed_by_an_opaque_piece_percent": 34, "daylight_through_a_10_nm_film_percent": 55, "width_of_hyperbolic_range_eV": 0.0, "absorption_of_a_small_sphere_in_water_um2_per_um3": {"400 to 700 nm": 29, "700 to 1350 nm": 4.3}, "mean_interband_ε2_from_800_to_2500_nm": 27}, "ground_state": {"method": "r²SCAN", "program": "dft", "energy_above_hull_meV_per_atom": 60, "magnetic_order": "none"}, "notes_on_the_results": {"notes": ["The free electrons' plasma energy is 6.12 eV (6.4 across c and 5.6 along c). The plasmon is given for light polarised across c, where the crystal conducts best. That polarisation's ε₁ first rises through zero at 2.56 eV, but with an ε₂ of 4.4 that is too damped to count as a plasmon. With such a loss a zero counts only if its width is under a fifth of its energy, and this one's width is 1.02 eV. The lowest zero that is sharp, or has little loss, is the plasmon at 16.01 eV. By axis, the lowest plasmons are: none under 8 eV (a zero at 2.56 eV is too damped) across c and 2.65 eV along c.", "Up to 8 eV, the mean ε₂ of the transitions between bands has a local peak of 14 at 3.7 eV. For light polarised across c, the ε₂ of the transitions between bands is already over 1 at 0.3 eV, the lowest energy that is looked at, so no onset is given. A clear window, in which it stays under 1 just above the plasmon, is looked for only where the plasmon lies under 5 eV.", "At 633 nm, depending on the polarisation, it reflects 70% across c and 67% along c, a contrast of 3 points.", "Between 0.5 and 5 eV, a small sphere of it in water absorbs with its most prominent peak at 2.32 eV, where its cross-section for each volume is 51 μm² per μm³ and ε is −2.9 + 4.3i for the polarisation that absorbs most. By 5 eV that cross-section has risen further, to 70. The sphere's plasmon needs ε₁ near −3.5 and a small ε₂.", "From 3.81 eV to 4.04 eV, ε₁ is negative for one polarisation and positive for another, and that is the widest of several such stretches. But to count as hyperbolic it has to be larger in size than ε₂ in both, and no such range is 0.05 eV wide. Within that stretch it comes nearest at 3.89 eV, where ε is 0.61 + 13i across c and −0.64 + 14i along c."]}, "run_times": {"this_property": ["r²SCAN single point with independent-particle optics (8 atoms, 486 k-points, 94 bands, k·p interpolation between the k-points): 63 s on 4 vCPUs (AMD EPYC)."]}}